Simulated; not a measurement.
{"formula": "Cs2IrI2Cl4", "space_group": "I4/mmm", "property": "orbital make-up of the electronic states", "method": {"name": "r²SCAN+rVV10, with Löwdin's projections of the states", "program": "our DFT code", "known_error": "In our tests on 61 crystals, our DFT code and VASP agreed within 0.05 eV on a centre and 1 point on a share nine times in ten, but another choice of orbitals often changes a share by 10 to 60% of itself, and typically moves a centre by 0.1 eV, or by 0.3 for an early metal's d and 0.7 for a metal's p."}, "notes": ["Our DFT code projects the states on free atoms' orbitals, made orthogonal by Löwdin's method, and our own script averages over energy, so counts and shares are approximate.", "A shell's centre is the mean energy of the middle 80% of its filled states, over all its element's atoms, and its marks are the means around their 10% and 90% points. Its count includes its share of the bonds, so a formally empty shell has one too.", "Energies are from the Fermi level, and states are counted down to −12 eV, or −17 for Cs 5p, I 5p and Cl 3p. A shell may have gaps between its marks, so its centre is a mean and needn't be a level. Weight in a distant band can pull a mark far out, and the centre too.", "Densities of states are of both spins, and are converged to about 5%, except beside narrow peaks and in dips. Those at the Fermi level are averaged over about 0.1 eV, so beside a steep edge they take in its tail.", "The empty d shell of Cs isn't projected on, though those of Ca, Sr and Ba are. So the other atoms' figures take in part of that weight, and can read up to about a fifth higher than they would beside one of those three.", "The rest of the states lies in shells that aren't named, such as most elements' outer s, or in no orbital, as between the atoms. Most metals' empty p shells aren't projected on, so their neighbours' counts and shares take in part of that weight.", "These states are calculated without spin–orbit coupling, which would split Cs 5p, I 5p and Ir 5d.", "The remaining notes are on the crystal's structure and ground state.", "Without a U, r²SCAN+rVV10 can turn an insulating oxide or halide with moments into a metal.", "The magnetic orders were compared without spin–orbit coupling, which is strong on Ir, and can change which is lowest.", "r²SCAN+rVV10 can give a metal moments that are too large, or that the real one lacks, and can choose the wrong order."], "caution": "The crystal's structure or ground state is in some doubt; see the notes after the results.", "structure": {"cell": {"a": 7.862, "c": 9.224}, "sites": [["Cs", "4d", 0, 0.5, 0.25], ["Ir", "2a", 0, 0, 0], ["I", "4e", 0, 0, 0.2877], ["Cl", "8h", 0.2117, 0.2117, 0]], "relaxed_in": "r²SCAN+rVV10", "starting_structure": "a calculated one from the Alexandria database"}, "values": {"filled_shells": {"Cs 5p": {"electrons_per_atom": 6.0, "centre_eV": -7.09, "lower_mark_eV": -7.2, "upper_mark_eV": -6.7}, "Ir 5d": {"electrons_per_atom": 7.3, "centre_eV": -2.7, "lower_mark_eV": -4.7, "upper_mark_eV": -0.2}, "I 5p": {"electrons_per_atom": 5.2, "centre_eV": -1.55, "lower_mark_eV": -4.1, "upper_mark_eV": -0.4}, "Cl 3p": {"electrons_per_atom": 5.5, "centre_eV": -2.62, "lower_mark_eV": -4.7, "upper_mark_eV": -0.8}}, "states_at_the_fermi_level_per_eV_per_atom": 0.51, "mean_states_per_eV_per_atom_in_ranges_from_the_fermi_level": {"−1.5 to 0 eV": 1.09, "−0.3 to 0 eV": 0.94, "0 to 0.3 eV": 0.35, "0 to 1.5 eV": 0.074}, "shares_at_the_fermi_level_percent": {"Ir 5d": 47, "I 5p": 35, "Cl 3p": 15, "the rest": 2}, "states_at_the_fermi_level_per_eV_per_atom_of_its_element": {"Ir 5d": 2.16, "I 5p": 0.81, "Cl 3p": 0.18}}, "ground_state": {"method": "r²SCAN+rVV10", "program": "our DFT code", "energy_above_hull_meV_per_atom": 21, "magnetic_order": "ferromagnetic"}, "notes_on_the_results": {"notes": ["Within 1.5 eV of the Fermi level the density of states, per eV and atom and averaged over about 0.1 eV, is highest (1.50) at the lower end of that range. Unaveraged, it is under 0.002, as in a gap or a very light band, from about +0.38 to +1.53 eV.", "The remaining notes are on the crystal's structure and ground state.", "The Ir ions lie on a symmetry axis and, by a rough count from the net moment, may have their d level partly filled. Uniform strains that split it led to no clearly lower state, but no run started from a Jahn–Teller distortion that alternates from ion to ion. So r²SCAN+rVV10 could have missed a gap that needs such a distortion, or an order of the orbitals or charges.", "Spin–orbit coupling takes the ground state's density of states at the Fermi level from 0.51 to 0.36 per eV per atom.", "Spin–orbit coupling takes the ground state's largest spin moment from 0.44 to 0.26 μB."]}, "run_times": {"this_property": ["Our DFT code, r²SCAN+rVV10 single point with density of states (9 atoms, 7×7×7 k-mesh, 12×12×12 k-mesh for the density of states, spin-polarised): 70 s on 16 vCPUs (Intel Xeon)."]}}